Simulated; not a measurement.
{"formula": "KSr3IrO6", "space_group": "R-3c", "property": "Mössbauer parameters", "of": {"nucleus": "193Ir"}, "method": {"name": "r²SCAN", "program": "dft", "known_error": "These runs use the DFT code's usual PAW data, as the ground state did."}, "notes": ["The hyperfine field rests on the calculated magnetic order, leaves out its orbital and dipolar parts, which can be as large, and isn't given as a value. It has hardly been tested at this nucleus, and may be several times off.", "Spin–orbit coupling is left out, which can move the gradients at and beside Ir. In our tests it moved some heavy elements' by next to nothing, and Bi's in Bi₂Se₃ by over half.", "The gradients are those of the magnetic state, whose order, uneven filling of the orbitals or slight distortion can give a site a gradient or an asymmetry that the structure's symmetry forbids.", "The gradient at Ir depends on how its open d shell is filled, which spin–orbit coupling, left out here, can change. In our tests on four salts of Fe with nearly degenerate d orbitals, the splittings were mostly 1.6 to 3 times too large.", "The remaining notes are on the crystal's structure and ground state.", "The ground state's two gaps alone don't show whether spin–orbit coupling has inverted the bands.", "The magnetic orders were compared without spin–orbit coupling, which is strong on Ir, and can change which is lowest.", "r²SCAN can choose the wrong magnetic order, or give one to a crystal that really has none."], "caution": "The crystal's structure or ground state is in some doubt; see the notes after the results.", "structure": {"cell": {"a": 9.627, "c": 12.212}, "sites": [["K", "6a", 0, 0, 0.25], ["Sr", "18e", 0.3598, 0, 0.25], ["Ir", "6b", 0, 0, 0], ["O", "36f", 0.0277, 0.1857, 0.4096]], "relaxed_in": "r²SCAN", "starting_structure": "a calculated one from the Open Quantum Materials Database"}, "values": {"sites": {"Ir": {"isomer_shift_mm_per_s": -0.06, "quadrupole_splitting_mm_per_s": -5.71, "Vzz_1e21_V_per_m2": -37.0, "asymmetry": 0, "Vzz_axis": "along c", "contact_hyperfine_field_T": null}}}, "ground_state": {"method": "r²SCAN", "program": "dft", "energy_above_hull_meV_per_atom": 0, "magnetic_order": "antiferromagnetic"}, "notes_on_the_results": {"notes": ["The parameters are for atoms at rest. Velocities are for the γ ray of 73 keV. The splitting has the sign of eQVzz, for the ground level's tabulated quadrupole moment Q of +751 mb (Stone, IAEA, INDC(NDS)-0833, 2021).", "At Ir the calculation gives a contact hyperfine field of size 59.8 T.", "By Löwdin's projections in the DFT code, Ir's d orbitals hold 6.83 electrons, and dxy + dx²−y² − (dxz + dyz)/2 − dz² is −0.52, with z along the axis of Vzz. These counts move charge from anions to cations, so they compare only between sites with like neighbours, and to about 0.03 electron. A positive imbalance makes Vzz more positive, but uneven p orbitals, which aren't counted, often outweigh it.", "The isomer shift is against Ir metal, from the density at the nucleus by a straight line that is fitted to the measured shifts of 7 sites. So few sites make the known error itself unsure, and five of them are complex ions, which we calculated in salts of our own choice.", "The remaining notes are on the crystal's structure and ground state.", "Without a U, the gap in r²SCAN of a compound with moments on an open d shell can be several times too narrow.", "By the formula's charges, its Ir has four 5d electrons, and in an octahedron spin–orbit coupling usually leaves such an ion with no moment (J = 0). So the real crystal may well have no moments on Ir, and no order of them. In our tests K₂OsBr₆ and Ba₂YIrO₆ kept their moments even with the coupling, though both are really non-magnetic (Warzanowski et al., doi:10.1103/PhysRevB.108.125120, 2023; and Hammerath et al., arXiv:1707.06027, 2017)."]}, "run_times": {"this_property": ["r²SCAN single point with electric field gradients (22 atoms, 112 k-points, spin-polarised): 2.1 min on 4 vCPUs (Intel Xeon).", "r²SCAN single point (22 atoms, 112 k-points, spin-polarised): 36 s on 16 vCPUs (Intel Xeon).", "Together these used 18 vCPU-minutes."]}}